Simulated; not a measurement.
{"formula": "Pb2RhF7", "space_group": "P2_1/c", "property": "orbital make-up of the electronic states", "method": {"name": "r²SCAN, with Löwdin's projections of the states", "program": "our DFT code", "known_error": "In our tests on 61 crystals, our DFT code and VASP agreed within 0.05 eV on a centre and 1 point on a share nine times in ten, but another choice of orbitals often changes a share by 10 to 60% of itself, and typically moves a centre by 0.1 eV, or by 0.3 for an early metal's d and 0.7 for a metal's p."}, "notes": ["Our DFT code projects the states on free atoms' orbitals, made orthogonal by Löwdin's method, and our own script averages over energy, so counts and shares are approximate.", "A shell's centre is the mean energy of the middle 80% of its filled states, over all its element's atoms, and its marks are the means around their 10% and 90% points. Its count includes its share of the bonds, so a formally empty shell has one too.", "What a shell has below the lowest energy that is counted, as in the 2s bands of N, O and F, is left out, so its count can be short.", "Energies are from the valence-band top, and states are counted down to −12 eV, or −17 for Pb 6s. A shell may have gaps between its marks, so its centre is a mean and needn't be a level. Weight in a distant band can pull a mark far out, and the centre too.", "The shares of the highest filled and the lowest empty state are means over any states that are degenerate with them. Those within 0.3 eV can differ, since a flatter band nearby can outweigh that state.", "The rest of the states lies in shells that aren't named, such as most elements' outer s, or in no orbital, as between the atoms. Most metals' empty p shells aren't projected on, so their neighbours' counts and shares take in part of that weight.", "These states are calculated without spin–orbit coupling, which would split Pb 6p.", "The remaining notes are on the crystal's structure and ground state.", "In our tests on compounds of Rh, Ir, Pd, Pt or Au with oxygen or a halogen, the gap in r²SCAN was typically 30 to 50% narrower than HSE06's, which may itself be too wide.", "With spin–orbit coupling a gap in r²SCAN is usually too narrow, so it needn't be nearer the real one than the gap without."], "caution": "The crystal's structure or ground state is in some doubt; see the notes after the results.", "values": {"filled_shells": {"Pb 6s": {"electrons_per_atom": 1.9, "centre_eV": -5.61, "lower_mark_eV": -7.9, "upper_mark_eV": -1.9}, "Pb 6p": {"electrons_per_atom": 0.6, "centre_eV": -4.7, "lower_mark_eV": -6.1, "upper_mark_eV": -1.9}, "Rh 4d": {"electrons_per_atom": 7.1, "centre_eV": -1.88, "lower_mark_eV": -6.0, "upper_mark_eV": -0.1}, "F 2p": {"electrons_per_atom": 5.6, "centre_eV": -4.26, "lower_mark_eV": -6.1, "upper_mark_eV": -2.6}}, "shares_within_0.3_eV_of_the_valence_band_top_percent": {"Rh 4d": 71, "F 2p": 25, "Pb 6s": 1, "Pb 6p": 1, "the rest": 1}, "shares_within_0.3_eV_of_the_conduction_band_bottom_percent": {"Rh 4d": 62, "F 2p": 23, "Pb 6p": 9, "Pb 6s": 1, "the rest": 6}, "shares_of_the_highest_filled_state_percent": {"Rh 4d": 61, "F 2p": 32, "Pb 6s": 5, "Pb 6p": 1, "the rest": 1}, "shares_of_the_lowest_empty_state_percent": {"Rh 4d": 59, "F 2p": 18, "Pb 6p": 15, "Pb 6s": 1, "the rest": 8}}, "structure": {"cell": {"a": 5.58, "b": 11.933, "c": 8.768, "beta": 90.79}, "sites": [["Pb", "4e", 0.2164, 0.2074, 0.05], ["Pb", "4e", 0.2335, 0.5544, 0.1527], ["Rh", "4e", 0.3048, 0.6319, 0.6811], ["F", "4e", 0.0064, 0.7218, 0.7184], ["F", "4e", 0.1059, 0.1045, 0.5079], ["F", "4e", 0.116, 0.0093, 0.1815], ["F", "4e", 0.2137, 0.6647, 0.4664], ["F", "4e", 0.3996, 0.0531, 0.8734], ["F", "4e", 0.4139, 0.5992, 0.8939], ["F", "4e", 0.49, 0.2313, 0.3165]], "relaxed_in": "r²SCAN", "starting_structure": "a measured one from the Crystallography Open Database"}, "ground_state": {"method": "r²SCAN", "program": "our DFT code", "energy_above_hull_meV_per_atom": 0, "magnetic_order": "none"}, "notes_on_the_results": {"notes": ["The remaining notes are on the crystal's structure and ground state.", "The ground state's band edges weren't searched for again with spin–orbit coupling, so its gap with that may be too wide."]}, "run_times": {"this_property": ["Our DFT code, r²SCAN single point with density of states (40 atoms, 45 k-points, 350-point k-mesh for the density of states): 1.8 min on 16 vCPUs (AMD EPYC)."]}}